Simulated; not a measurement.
{"formula": "SrSn2Cl6·5H2O", "space_group": "C2/c", "property": "point defect", "of": {"defect": "In on Sn's site"}, "method": {"name": "HSE06 supercell at one k-point, with the atoms held where r²SCAN+rVV10 left them after a search in PBEsol, and corrected for its size", "program": "VASP 6.6.1, with our DFT code for the band gap and the permittivities, and pydefect 0.10.1 for the correction"}, "notes": ["Charges from +1 to −1 were calculated, in a supercell of 96 atoms whose images lie 10.6 Å apart. There, at one mean-value k-point, away from Γ, VASP relaxed ten defect structures with PBEsol, and then, with r²SCAN+rVV10, the best at each charge that the defect held. A relaxation stops, often at its first step in the second functional, once it is predicted to gain under 4 meV more in the first or 8 meV in the second, and that gain is counted. One that runs out of steps may have up to 50 meV left. The size correction (after Kumagai and Oba) uses a static permittivity of 9.8 to 15.2 by axis.", "Only the nearest neighbours are listed, so longer bonds may be left out.", "The remaining notes are on the crystal's structure and ground state.", "The gap in r²SCAN+rVV10 is typically 20 to 30% too narrow, by our tests."], "caution": "Some of these results are doubtful; see the notes after them.", "values": {"host_band_gap_eV": 4.82, "stable_charges": [1, -1], "transition_levels": [{"charges": "+1/-1", "above_valence_band_eV": 2.22, "below_conduction_band_eV": 2.6}]}, "structure": {"cell": {"a": 14.737, "b": 11.898, "c": 8.95, "beta": 115.77}, "sites": [["Sr", "4e", 0, 0.0076, 0.25], ["Sn", "8f", 0.1331, 0.3954, 0.9806], ["O", "4e", 0, 0.218, 0.25], ["O", "8f", 0.0757, 0.0911, 0.5627], ["O", "8f", 0.1822, 0.0737, 0.3152], ["H", "8f", 0.0573, 0.2673, 0.2741], ["H", "8f", 0.0567, 0.1702, 0.5439], ["H", "8f", 0.1489, 0.0936, 0.6241], ["H", "8f", 0.1861, 0.117, 0.2259], ["H", "8f", 0.2226, 0.1152, 0.4157], ["Cl", "8f", 0.0576, 0.3668, 0.5935], ["Cl", "8f", 0.1416, 0.1739, 0.9634], ["Cl", "8f", 0.1909, 0.3592, 0.3004]], "relaxed_in": "r²SCAN+rVV10", "starting_structure": "a calculated one from the Materials Project"}, "ground_state": {"method": "r²SCAN+rVV10", "program": "our DFT code", "energy_above_hull_meV_per_atom": 2, "magnetic_order": "none"}, "notes_on_the_results": {"notes": ["VASP then ran HSE06 on three of the defect's structures and on the perfect cell, with the atoms held. Those are the states that were stable in r²SCAN or might become so, and the hybrid hasn't tested any other charge. The valence-band top is the perfect cell's highest level, moved by r²SCAN's step from its k-point to the true top, and the gap of 4.8 eV is HSE06's by our DFT code. These values leave out spin–orbit coupling, which narrows the ground state's gap by 0.09 eV.", "As the Fermi level rises through the gap, the defect's charge goes from +1 to −1. (+1/−1) lies 2.22 eV above the valence-band top and 2.60 eV below the conduction-band bottom. It takes more than one electron at once (negative U), and there the charge 0 lies 0.29 eV higher.", "Counting from the valence-band top, the study from r²SCAN+rVV10's energies, in the same gap, has (+1/−1) at 2.15 eV.", "At a charge of −1, it has 7 Cl at 2.95 to 3.49 Å, 2 H at 3.08 to 3.57 Å and 1 O at 3.13 Å, where Sn had 7 Cl at 2.61 to 3.61 Å, 2 H at 3.24 to 3.60 Å and 1 O at 3.31 Å. At a charge of +1, it has 6 Cl at 2.49 to 2.68 Å, where Sn had 4 Cl at 2.61 to 3.16 Å, and lies 0.5 Å off the site, and one Cl atom has moved 1.1 Å towards the defect's site.", "HSE06 often makes so wide a gap too narrow, by a few tenths of an eV or, in the widest, by over 2 eV, so levels may lie further from one edge or both than is given, and one just inside the true gap may be missed."], "on_the_method": {"known_error": "Twenty donors' levels were 0.13 eV from measured ones on average, but the eight deeper than 0.1 eV were 0.3 off and the worst 1.2."}}, "run_times": {"this_property": ["Our DFT code, r²SCAN single point, 2 runs (48 atoms): 11 s (18 k-points) and 36 s (75 k-points) on 16 vCPUs.", "Our DFT code, r²SCAN single point with band energies, 3 runs (48 atoms, 18 k-points): from 26 s (bands at 45 k-points) to 37 s (bands at 75 k-points) on 16 vCPUs (AMD EPYC), summing to 93 s.", "Our DFT code, HSE06 single point with band energies (48 atoms, 12 k-points, bands at 4 k-points): 3.1 min on 32 vCPUs (AMD EPYC).", "Our DFT code, r²SCAN single point with band energies (48 atoms, 36 k-points, bands at 4 k-points): 13 s on 16 vCPUs (AMD EPYC).", "Our DFT code, r²SCAN DFPT Γ-point phonons, permittivity and Born charges with their ground state (48 atoms, 18 k-points, further k-points of its own for the field's response): 2.3 min on 16 vCPUs (AMD EPYC).", "pydefect, finite-size charge corrections, 11 runs: 2 to 3 s each on 4 vCPUs, summing to 26 s.", "Its runs, timed or not, include those on the perfect crystal, and the semilocal search for the defect's structures."]}}